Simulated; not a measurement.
{"formula": "MgFeV(P2O7)2", "space_group": "P1", "property": "surface energy and band edges", "of": {"face": "(0 0 1)", "terminations": ["O, with Fe at 0.09 Å beneath it as cut", "O, with Mg at 0.52 Å beneath it as cut"]}, "method": {"name": "r²SCAN+U (U = 2.5 eV on Fe and 1 eV on V) on a slab", "program": "dft"}, "notes": ["The cut breaks 6.2 Fe–O (1.93 to 2.01 Å) and 6.2 Mg–O (2.17 to 2.30 Å) bonds per nm², for the two new faces together.", "The slab's two sides differ, so its energy and stress are their means, and any pair of numbers is in the order of the terminations.", "In the slab, the orbitals that have a U started from the crystal's own filling. The free atoms were slightly shaken. The outer ions' other fillings weren't searched, and one may lie lower.", "The slab is bare and stoichiometric. A learned potential (PET-OMat) chose its cut and starting positions, from which r²SCAN+U relaxed it, with its middle held.", "The remaining notes are on the crystal's structure and ground state.", "In our tests on oxides, the gap in r²SCAN with a U missed measured ones by 0.5 eV on average, and was about as often too wide as too narrow.", "r²SCAN+U can choose the wrong magnetic order, or give one to a crystal that really has none."], "caution": "Some of these results are doubtful; see the notes after them.", "structure": {"cell": {"a": 4.916, "b": 6.769, "c": 8.079, "alpha": 93.91, "beta": 92.62, "gamma": 105.58}, "sites": [["Mg", "1a", -0.0154, 0.0006, 0.0021], ["Fe", "1a", 0.7456, 0.4897, 0.167], ["V", "1a", 0.8001, 0.0647, 0.6184], ["P", "1a", 0.1629, 0.2612, 0.3144], ["P", "1a", 0.2011, 0.8564, 0.4038], ["P", "1a", 0.411, 0.3142, 0.8084], ["P", "1a", 0.4507, 0.7447, 0.9122], ["O", "1a", 0.0217, 0.2739, 0.4727], ["O", "1a", 0.0386, 0.8854, 0.5531], ["O", "1a", 0.0689, 0.6561, 0.2994], ["O", "1a", 0.1046, 0.1817, 0.807], ["O", "1a", 0.1708, 0.0246, 0.2708], ["O", "1a", 0.1747, 0.7821, 0.9522], ["O", "1a", 0.3929, 0.5426, 0.7886], ["O", "1a", 0.4648, 0.3964, 0.3187], ["O", "1a", 0.5146, 0.8975, 0.4448], ["O", "1a", 0.5466, 0.3085, 0.9801], ["O", "1a", 0.5737, 0.259, 0.6681], ["O", "1a", 0.6369, 0.7233, 0.0668], ["O", "1a", 0.645, 0.9147, 0.825], ["O", "1a", 0.9812, 0.2751, 0.1564]], "relaxed_in": "r²SCAN+U (U = 2.5 eV on Fe and 1 eV on V)", "starting_structure": "a calculated one from the Alexandria database", "slab": {"atoms": 42, "thickness_A": 16.1, "surface_cell": {"a": 4.92, "b": 6.77, "gamma": 105.6}}}, "values": {"mean_surface_energy_J_per_m2": null, "ionisation_energy_eV": null, "electron_affinity_eV": null}, "ground_state": {"method": "r²SCAN+U", "program": "dft", "energy_above_hull_meV_per_atom": 30, "magnetic_order": "ferrimagnetic", "kind_of_order_is_decided_in_this_method": false}, "notes_on_the_results": {"notes": ["Those differ slightly, which adds to the error of any difference between the runs, and can by itself fail a check.", "The slab, or the cell that it's set against, may not have kept the crystal's state of spins and orbitals, since the slab has under a quarter of that cell's gap. So its figures are unreliable, and none is given as a value.", "The remaining notes are on the crystal's structure and ground state.", "The magnetic order is undecided, since the lowest states are too close to rank with confidence."], "on_the_method": {"known_error": "None applies, since it gives no value."}}, "run_times": {"this_property": ["The learned potential PET-OMat, first guess at the structure, which DFT may not use (21 atoms): 51 s on 4 vCPUs (AMD EPYC).", "The learned potential PET-OMat, screening and relaxations of candidate slabs, 5 runs (at most 96 atoms): from 2.0 min (1 face) to 13 min (13 faces) on 16 vCPUs, summing to 24 min.", "r²SCAN+U single point, 16 runs (spin-polarised): from 10 s (21 atoms, 50 k-points) to 15 min (105 atoms, 55 k-points, cell with vacuum) on 16 vCPUs, summing to 73 min.", "r²SCAN+U relaxation in a fixed cell, 6 runs (spin-polarised): from 31 s (21 atoms, 45 k-points, 7 steps) to 3.4 min (42 atoms, 12 k-points, cell with vacuum, 16 steps) on 16 vCPUs, summing to 13 min.", "r²SCAN+U single point, with its SCF unconverged, 3 runs (spin-polarised, cell with vacuum): from 72 min (63 atoms, 77 k-points) to 2.7 h (105 atoms, 48 k-points) on 32 vCPUs (Intel Xeon), summing to 6.1 h.", "r²SCAN+U single point, with its SCF unconverged (105 atoms, 9 k-points, spin-polarised, cell with vacuum): 22 min on 16 vCPUs (AMD EPYC).", "r²SCAN+U single point, 2 runs (spin-polarised, cell with vacuum): 2.4 h (105 atoms, 9 k-points) and 5.3 h (63 atoms, 77 k-points) on 32 vCPUs (Intel Xeon).", "r²SCAN+U single point, out of memory (105 atoms, 48 k-points, spin-polarised, cell with vacuum): 27 s on 32 vCPUs (Intel Xeon).", "r²SCAN+U single point with band energies (21 atoms, 30 k-points, bands at 1 k-point, spin-polarised): 10 s on 16 vCPUs (AMD EPYC).", "HSE06 single point with band energies (21 atoms, 30 k-points, bands at 4 k-points, spin-polarised): 65 s on 16 vCPUs (AMD EPYC).", "Together these used 481 vCPU-hours.", "These runs were for 5 cuts of its faces together."]}}